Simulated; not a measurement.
{"formula": "Sr3Ga3Ge2TaO14", "space_group": "P321", "property": "refractive index and optical absorption", "method": {"name": "r²SCAN by independent particles, moved to HSE06's gap, without excitons, local fields, phonons or spin–orbit coupling", "program": "dft", "known_error": "In our tests on 54 crystals with direct gaps over 1.2 eV, it missed the refractive index measured below the gap by 3% on average, while Abbe numbers were about a quarter too high, and absorption near the edge was often only half the measured."}, "notes": ["The onsets share the error of HSE06's gap. In our tests on 35 oxides of early transition metals to which it gave over 4 eV, HSE06's gap was always wider than the measured one, mostly an edge of absorption, by 1.0 eV on average.", "The remaining notes are on the crystal's structure and ground state.", "In a wide-gap oxide of Ti, V, Nb, Ta, Mo or W, the gap in r²SCAN is typically 0 to 15% below the measured edge of absorption, by our tests."], "structure": {"cell": {"a": 8.396, "c": 5.117}, "sites": [["Sr", "3e", 0.4247, 0, 0], ["Ga", "3f", 0.7516, 0, 0.5], ["Ge", "2d", "1/3", "2/3", 0.4689], ["Ta", "1a", 0, 0, 0], ["O", "2d", "1/3", "2/3", 0.804], ["O", "6g", 0.0905, 0.2183, 0.7674], ["O", "6g", 0.1588, 0.695, 0.3204]], "relaxed_in": "r²SCAN", "starting_structure": "a calculated one from the Materials Cloud three-dimensional crystals database, as copied in the data set Massive Atomic Diversity"}, "values": {"refractive_index_at_long_wavelengths": 1.8, "electronic_permittivity": 3.25, "refractive_index_at_589_nm": 1.83, "refractive_index_at_589_nm_by_polarisation": {"across c": 1.81, "along c": 1.87}, "birefringence_at_long_wavelengths": 0.055, "birefringence_at_589_nm": 0.06, "abbe_number": 45, "onset_of_direct_absorption_at_1_per_μm_eV": 5.53, "onset_above_band_gap_eV": 0.15, "onset_of_direct_absorption_at_10_per_μm_eV": 5.98, "direct_absorption_at_589_nm_per_μm": 0, "efficiency_of_an_ideal_solar_cell_0.5_μm_thick_by_direct_absorption_percent": 0.0}, "ground_state": {"method": "r²SCAN", "program": "dft", "energy_above_hull_meV_per_atom": 0, "magnetic_order": "none"}, "notes_on_the_results": {"notes": ["Every transition is moved up by 1.11 eV, which makes the least direct gap 5.45 eV, as in HSE06. The band gap in HSE06 is 5.38 eV, and without phonons nothing is absorbed between the two.", "The transition across r²SCAN's least direct gap, at Γ, is allowed: its Kane energy 2|p|²/m is 1.2 eV, as a mean over polarisations (0.00 across c and 3.5 along c). Another strong transition lies only 0.11 eV higher, and isn't counted.", "Some polarisation reaches 1 per μm at 5.46 eV, and at 5.59 eV all of them do, a spread of 0.13 eV. By axis, it is first reached at 5.59 eV across c and 5.46 eV along c.", "Up to 12 eV, the mean ε₂, smoothed, has peaks of 3.2 at 7.3 eV and 2.6 at 8.9 eV."]}, "run_times": {"this_property": ["HSE06 single point with band energies (23 atoms, 36 k-points, bands at 3 k-points): 68 s on 16 vCPUs (AMD EPYC).", "r²SCAN single point with independent-particle optics, 2 runs (23 atoms, 72 k-points): 26 s (1 k-point for the optics, 60 empty bands) and 24 min (88 empty bands) on 4 vCPUs (AMD EPYC).", "Together these used 2.0 vCPU-hours."]}}